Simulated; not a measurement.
{"formula": "CdTa(BF4)F6", "space_group": "P2_1/c", "property": "spin–orbit splittings at the band edges", "method": {"name": "r²SCAN with spin–orbit coupling", "program": "dft", "known_error": "In our tests on 11 semiconductors with no atom heavier than tellurium, r²SCAN's split-off energies were typically 5% under the measured ones (in Carrier and Wei, arXiv:cond-mat/0403409), while its gaps are usually too narrow, and its spin splittings have had only one test against measurement (Sakano et al., arXiv:1205.3005)."}, "notes": ["The bands, and so the gap, were made self-consistent with spin–orbit coupling, with no atom moved.", "The crystal has an inversion, which with time reversal keeps every level twofold, so no band's spins are split.", "Coordinates of k are in the reciprocal axes of the conventional cell.", "The remaining notes are on the crystal's structure and ground state.", "The gap of a halide in r²SCAN is typically 25 to 35% too narrow, by our tests."], "values": {"r²SCAN_gap_without_the_coupling_eV": 6.74, "r²SCAN_gap_with_the_coupling_eV": 6.65, "valence_top_at": "Γ", "conduction_bottom_at": "near k = (0.33, 0, −0.33)", "valence_spin_splitting_meV": 0, "valence_spin_splitting_coefficient_α_eV_Å": 0, "conduction_spin_splitting_meV": 0, "conduction_spin_splitting_coefficient_α_eV_Å": 0}, "structure": {"cell": {"a": 8.256, "b": 9.415, "c": 8.826, "beta": 94.42}, "sites": [["Cd", "4e", 0.1764, 0.0242, 0.281], ["Ta", "4e", 0.3332, 0.0682, 0.7447], ["B", "4e", 0.0694, 0.7305, 0.5072], ["F", "4e", 0.0039, 0.182, 0.3892], ["F", "4e", 0.0508, 0.1554, 0.0793], ["F", "4e", 0.1006, 0.0621, 0.7504], ["F", "4e", 0.16, 0.6849, 0.9145], ["F", "4e", 0.1745, 0.6339, 0.5851], ["F", "4e", 0.2944, 0.0762, 0.5243], ["F", "4e", 0.3237, 0.2249, 0.244], ["F", "4e", 0.3365, 0.6289, 0.2405], ["F", "4e", 0.362, 0.0793, 0.9557], ["F", "4e", 0.4383, 0.5698, 0.78]], "relaxed_in": "r²SCAN", "starting_structure": "a calculated one from the Materials Project"}, "ground_state": {"method": "r²SCAN", "program": "dft", "energy_above_hull_meV_per_atom": 0, "magnetic_order": "none"}, "notes_on_the_results": {"notes": ["Without the coupling, neither edge is a threefold level that lies clear of the other bands, so no split-off energy is given."]}, "run_times": {"this_property": ["r²SCAN+SOC single point with band energies (52 atoms, 16 k-points, with a search for the band edges over many further k-points): 46 s on 16 vCPUs (AMD EPYC)."]}}